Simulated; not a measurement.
{"step": "HCl* → Cl* + H*", "face": "Ni(111)", "about": "Part of a network of reactions for the thermal atomic layer deposition of Ni on itself. The slab was cut from the crystal at rev-vdW-DF2's lattice (a = 3.497 Å), and is 6.1 Å thick, with its lowest 50% of atoms held. It's a magnet in rev-vdW-DF2, with up to 0.7 μB on an atom, and the learned potentials that proposed its structures take no spin. In rev-vdW-DF2's tests of this slab with Cl, CO and an adatom, a finer k-mesh than the energies' moved an energy of adsorption by up to 0.01 eV (0.8%), a wider cell (where the site was the same) by 0.007 eV (0.4%), and more held layers by 0.01 eV (0.6%), where the percentages are of those energies' mean size. r²SCAN+rVV10 makes the clean slab a stronger magnet than rev-vdW-DF2 does (0.81 μB an atom against 0.65), and can stand apart on it: counted from CH₄ and H₂, it puts a C atom 0.48 eV higher, against at most 0.13 on the pure metals without spin.", "method": "Plane-wave PAW DFT in our DFT code. rev-vdW-DF2 made the structures and vibrations, from starts that learned potentials proposed, and r²SCAN+rVV10, optB88-vdW and RPBE are single points on those structures. optB88-vdW is close kin to rev-vdW-DF2, so their agreement shows little, and RPBE has no dispersion, so it binds large fragments too weakly. A star marks what is adsorbed. Each fragment is alone in its cell on a clean face, where a film that grows is crowded and rough. Energies are electronic, with no zero-point energy unless they say so. The slab is Ni64, with its lowest 32 atoms held, in a cell of 0.85 nm² by 22.5 Å, with a dipole correction. Its k-mesh is 2×2 shifted for structures and 3×3 shifted for energies, which are extrapolated from a Gaussian smearing of 0.2 eV. Each energy had a search for lower electronic states. rev-vdW-DF2's also tested for a magnet, and the other methods have spin only where it found one. Wavenumbers are with the slab held still, so by the reduced mass the stretch of a bond to one of its atoms is too low, by up to about half where that atom is much the lighter. Reactants and products are each at their lowest found, and apart, from runs that aren't among those timed here. Free molecules and solids were relaxed in rev-vdW-DF2 too, in cells and meshes of their own, and each method has one cutoff for them and the slab. Atoms count as bonded within 1.22 times the sum of their covalent radii plus 0.1 Å, and hollows of different stacking aren't told apart.", "search": "The learned potential PET-MAD began 36 scans and 80 guesses with the bonds half made, and refined the lowest. Another learned potential climbed from 32 copies of the lowest tops. DFT tried 3 of the lowest paths, and a lower one may exist. Moves between sites and conformers are taken to be faster than the step. One calculator jumped between all these structures, which is the likely cause of any warning on its trajectory's energy.", "known_errors": ["Against 15 barriers of small molecules on Ru, Rh, Ir and NiAl, derived from measurements (three are those of functionals that match molecular beams, one of them RPBE), the mean absolute error was 0.41 eV (46% of the mean size) in rev-vdW-DF2, 0.50 (55%) in r²SCAN+rVV10, 0.35 (39%) in optB88-vdW and 0.16 (18%) in RPBE. On average rev-vdW-DF2 put the 7 from the gas 0.56 eV (77%) too low, the 5 splittings on the surface 0.29 eV (31%) too low and the 3 recombinations 0.28 eV (22%) too high. In rev-vdW-DF2, 29 differences between them of over 0.2 eV (0.87 on average) were 58% off, and 86% had the right sign. So rev-vdW-DF2 missed our pass mark (0.2 eV and 25%, with differences under 50% off and 85% right in sign). RPBE met it. Trends between faces are barely tested. No measured case had a halogen, a precursor or a large ligand, or was on Mo or a silicide.", "A random 162 steps were searched again on PET-MAD alone, about three times as hard and from another seed. In rev-vdW-DF2 its top was over 0.1 eV lower (about 14% of a typical barrier) in 24, and that much higher in 11. Only 10 of the lower ones were converged saddles that lead to the products, and those were at most 0.5 eV lower.", "As a test of the program alone, VASP made r²SCAN+rVV10 single points on the same structures for 1099 steps of smaller fragments without spin. Its barriers differed from our DFT code's by a mean 0.004 eV (0.6% of their mean size), and by at most 0.03."], "outcome": "On the lowest proposed path DFT couldn't converge this step's saddle, so the barrier is only an estimate, which may be too high or too low. The top is no stationary point: DFT relaxed it with its reacting coordinates held where PET-MAD's path was highest, and with springs on any other bond within the adsorbate that was about to part. ", "reaction_energy_eV": {"rev-vdW-DF2": -1.69, "r²SCAN+rVV10": -1.96, "optB88-vdW": -1.63, "RPBE": -1.41, "range": "0.55 eV, 33% of their mean size (0.33 eV without RPBE)", "signs": "agree"}, "in_rev-vdW-DF2": {"apart": {"HCl*": "Cl to 1 Ni", "Cl*": "Cl to 3 Ni", "H*": "H to 3 Ni"}, "at_the_top": {"bonds_to_the_slab_Å": "none, and the nearest contact is 3.21 Å", "own_bonds_Å": {"Cl1–H2": 1.29}, "bader_charge_e": 0.0, "bader_charges_e": {"Cl1": -0.28, "H2": 0.28}, "work_function_eV": {"clean": 5.33, "with_it": 4.97}, "moment_of_the_cell_μB": {"clean": 41.45, "with_it": 41.42}, "largest_move_of_a_slab_atom_Å": 0.02, "wavenumbers_cm-1": "125i 90i 7 24 42 2846", "structure_Å": "Cl1 0.00 0.00 3.19; H2 -0.05 -1.20 3.66"}}, "notes": ["In RPBE the reactant lies above the free molecule at this structure, so that method's rates here mean little.", "No barrier was sought between the gas and its adsorbed state.", "In RPBE the top lies below the reactants or the products, so the barrier is only the rise to the higher of those."], "run_times": ["a search for a fragment's poses with the learned potential PET-MAD (66 atoms): 161 s on 16 vCPUs (AMD EPYC).", "a search for a step's saddles with the learned potential PET-MAD (66 atoms): 1,727 s on 16 vCPUs (Intel Xeon).", "rev-vdW-DF2 search for a saddle and its ends in our DFT code, with the learned potential PET-MAD choosing the steps, 2 runs (66 atoms): 1,654 to 7,757 s each on 16 vCPUs (Intel Xeon).", "rev-vdW-DF2 relaxation of a slab in our DFT code (64 atoms): 78 s on 16 vCPUs (AMD EPYC).", "rev-vdW-DF2 single point on a slab in our DFT code, with a search for lower electronic states, 3 runs (64 to 66 atoms): 145 to 585 s each on 16 vCPUs (AMD EPYC, Intel Xeon).", "r²SCAN+rVV10 single point on a slab in our DFT code, with a search for lower electronic states, 2 runs (64 to 66 atoms): 550 to 674 s each on 16 vCPUs (Intel Xeon).", "optB88-vdW single point on a slab in our DFT code, with a search for lower electronic states, 2 runs (64 to 66 atoms): 158 to 190 s each on 16 vCPUs (AMD EPYC).", "RPBE single point on a slab in our DFT code, with a search for lower electronic states, 2 runs (64 to 66 atoms): 266 to 316 s each on 16 vCPUs (Intel Xeon).", "searches for saddles and their ends with a learned potential, and not DFT (66 atoms): 20 s on one shared H100.", "rev-vdW-DF2 force constants of an adsorbate by finite differences in our DFT code (66 atoms): 285 s on 16 vCPUs (AMD EPYC)."]}